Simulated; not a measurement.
{"formula": "Sn4Te3S", "space_group": "Pmn2_1", "property": "effective masses", "method": {"name": "r²SCAN+rVV10 without spin–orbit coupling or phonons, as the bare bands' conductivity masses, averaged over each edge's carriers at 300 K", "program": "The DFT code and BoltzTraP2 26.3.1", "known_error": "In our tests against HSE06 with spin–orbit coupling, r²SCAN's mean masses were 8% off for the electrons of 12 semiconductors and 13% off for the holes of nine, which were mostly too light."}, "notes": ["A carrier's mass is the harmonic mean over directions.", "The distance to the next band is the least at one k-point, among the states within 0.1 eV of the edge.", "Spin–orbit coupling on its heavy atoms can change the masses markedly.", "Spin–orbit coupling splits a degenerate valence top, and can make the holes' density-of-states mass lighter.", "Coordinates of k are in the reciprocal axes of the conventional cell.", "The remaining notes are on the crystal's structure and ground state.", "The ground state's two gaps alone don't show whether spin–orbit coupling has inverted the bands."], "caution": "Some of these results are doubtful; see the notes after them.", "values": {"electron_mass_mₑ": 0.25, "electron_masses_by_direction_mₑ": {"along a": 0.16, "along c": 0.29, "along b": 0.42}, "electron_density_of_states_mass_mₑ": 0.67, "effective_density_of_conduction_states_at_300_K_per_cm3": 1.4e+19, "conduction_bottom_at": "near k = (0, 0.43, 0.44)", "distance_to_the_next_conduction_band_eV": 0.0, "hole_mass_mₑ": 0.29, "hole_masses_by_direction_mₑ": {"along a": 0.24, "along c": 0.29, "along b": 0.36}, "hole_density_of_states_mass_mₑ": 0.71, "effective_density_of_valence_states_at_300_K_per_cm3": 1.5e+19, "valence_top_at": "zone-boundary point k = (0, 0.5, 0.5)", "distance_to_the_next_valence_band_eV": 0.0}, "structure": {"cell": {"a": 12.424, "b": 6.296, "c": 6.294}, "sites": [["Sn", "2a", 0, 0.2056, 0], ["Sn", "2a", 0, 0.7651, 0.4508], ["Sn", "4b", 0.2412, 0.7493, 0.9994], ["Te", "2a", 0, 0.2493, 0.5093], ["Te", "4b", 0.2498, 0.7504, 0.507], ["S", "2a", 0, 0.7854, 0.03]], "relaxed_in": "r²SCAN+rVV10", "starting_structure": "a calculated one from the Alexandria database"}, "ground_state": {"method": "r²SCAN+rVV10", "program": "dft", "energy_above_hull_meV_per_atom": 48, "magnetic_order": "none"}, "notes_on_the_results": {"notes": ["Two bands meet at the valence top, to within 5 meV.", "Spin–orbit coupling may invert these bands, which would make these masses false.", "The remaining notes are on the crystal's structure and ground state.", "Another structure of this formula, one from Alexandria in space group R-3m, lies 10 meV per atom below the crystal.", "In r²SCAN+rVV10, a gap as narrow as this crystal's is often half the real one, or less."]}, "run_times": {"this_property": ["r²SCAN+rVV10 single point with band energies, 6 runs (16 atoms, 48 k-points): from 16 s (bands at 27 k-points) to 57 s (bands at 320 k-points) on 16 vCPUs (AMD EPYC), summing to 4.4 min.", "r²SCAN+rVV10 single point with band energies (16 atoms, 48 k-points, bands at 2 k-points): 25 s on 4 vCPUs (AMD EPYC).", "BoltzTraP2, band interpolation and Boltzmann transport (16 atoms, 11 bands, 654 irreducible k-points): 10 s on 4 vCPUs (AMD EPYC).", "Together these used 72 vCPU-minutes."]}}